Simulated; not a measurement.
{"formula": "Y3ScO6", "space_group": "Ia-3", "property": "point defect", "of": {"defect": "Zr on Y's site"}, "method": {"name": "HSE06 supercell at one k-point, with the atoms held where r²SCAN left them after a search in PBEsol, and corrected for its size", "program": "VASP 6.6.1, with our DFT code for the band gap and the permittivities, and pydefect 0.10.1 for the correction", "known_error": "Twenty donors' levels were 0.13 eV from measured ones on average, but the eight deeper than 0.1 eV were 0.3 off and the worst 1.2."}, "notes": ["Charges from +1 to −1 were calculated, in a supercell of 80 atoms whose images lie 10.4 Å apart. There, at one mean-value k-point, away from Γ, VASP relaxed eleven defect structures with PBEsol, and then, with r²SCAN, the best at each charge that the defect held. A relaxation stops, often at its first step in the second functional, once it is predicted to gain under 4 meV more in the first or 8 meV in the second, and that gain is counted. One that runs out of steps may have up to 50 meV left. The size correction (after Kumagai and Oba) uses a static permittivity of 14.5.", "VASP then ran HSE06 on four of the defect's structures and on the perfect cell, with the atoms held. Those are the states that were stable in r²SCAN or might become so, with any other spin that lay lowest in PBEsol but that neither of the two could hold, and the hybrid hasn't tested any other charge. The valence-band top is the perfect cell's highest level, moved by r²SCAN's step from its k-point to the true top, and the gap of 5.4 eV is HSE06's by our DFT code.", "Where Zr has a partly filled d or f shell, its levels are less sure, since its structures and spins come from semilocal functionals, and a hybrid too can misplace such a shell.", "Each charge's spin was chosen at a k-point that splits degenerate levels, and in PBEsol unless another came close there, so a higher one may be the true one. Only the nearest neighbours are listed, so longer bonds may be left out.", "The remaining notes are on the crystal's structure and ground state.", "The gap in r²SCAN is typically 20 to 30% too narrow, by our tests."], "caution": "Some of these results are doubtful; see the notes after them.", "values": {"host_band_gap_eV": 5.37, "stable_charges": [1, 0, -1], "transition_levels": [{"charges": "+1/0", "above_valence_band_eV": 5.0, "below_conduction_band_eV": 0.37}, {"charges": "0/-1", "above_valence_band_eV": 5.07, "below_conduction_band_eV": 0.3}]}, "structure": {"cell": {"a": 10.421}, "sites": [["Y", "24d", 0.2856, 0, 0.25], ["Sc", "8a", 0, 0, 0], ["O", "48e", 0.0921, 0.1357, 0.6277]], "relaxed_in": "r²SCAN", "starting_structure": "an ordered model of a disordered alloy, made by putting other elements into a structure from the Materials Project or the Crystallography Open Database and relaxing it with the learned potential PET-OMat"}, "ground_state": {"method": "r²SCAN", "program": "our DFT code", "energy_above_hull_meV_per_atom": 29, "magnetic_order": "none"}, "notes_on_the_results": {"notes": ["As the Fermi level rises through the gap, the defect's charge goes from +1 to 0, then −1. (+1/0) lies 5.00 eV above the valence-band top and 0.37 eV below the conduction-band bottom. (0/−1) lies 5.07 eV above the valence-band top and 0.30 eV below the conduction-band bottom.", "Counting from the valence-band top, the study from r²SCAN's energies, in the same gap, has (+1/0) at 4.71 eV; (0/−1) unsettled at 5.18 eV. That study's energy at a charge of 0 isn't plain r²SCAN's, whose self-interaction tends to spread a carrier. The trapped electron's energy is taken from its orbital, as calculated in the same structure without that carrier. Not all of that study's levels are settled.", "At a charge of +1, it has 6 O at 2.11 to 2.18 Å, where Y had 6 O at 2.25 to 2.29 Å. At a charge of 0, with one unpaired electron and 41% of the atoms' spin on one Zr, it has 6 O at 2.11 to 2.26 Å, where Y had 6 O at 2.25 to 2.29 Å. At a charge of −1, it has 6 O at 2.11 to 2.35 Å, where Y had 6 O at 2.25 to 2.29 Å.", "With self-interaction taken out, the study in r²SCAN traps an electron 0.66 eV from the conduction-band bottom, at a charge of 0. Methods can differ by half an eV or more on such a carrier, even on one structure.", "The charge 0 is stable by only 0.04 eV, which is within this method's error, so it may not be stable at all. HSE06 often makes so wide a gap too narrow, by a few tenths of an eV or, in the widest, by over 2 eV, so levels may lie further from one edge or both than is given, and one just inside the true gap may be missed.", "The remaining notes are on the crystal's structure and ground state.", "The crystal lies 29 meV per atom above another structure of this formula, one built by analogy with a form of Ho₃ScO₆, in space group R-3."]}, "run_times": {"this_property": ["Our DFT code, r²SCAN single point (40 atoms, 3×3×3 k-mesh): 14 s on 4 vCPUs (Intel Xeon).", "Our DFT code, HSE06 single point with band energies (40 atoms, 2×2×2 k-mesh, bands at 1 k-point): 62 s on 16 vCPUs (AMD EPYC).", "Our DFT code, r²SCAN single point with band energies (40 atoms, 32 k-points, bands at 4 k-points): 19 s on 4 vCPUs (Intel Xeon).", "Our DFT code, r²SCAN DFPT Γ-point phonons, permittivity and Born charges with their ground state (40 atoms, 3×3×3 k-mesh, further k-points of its own for the field's response): 97 s on 16 vCPUs (AMD EPYC).", "pydefect, finite-size charge corrections, 20 runs: 2 to 5 s each on 4 vCPUs, summing to 54 s.", "Its runs, timed or not, include those on the perfect crystal, and the semilocal search for the defect's structures."]}}